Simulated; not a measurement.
{"formula": "TlHgGaF6", "space_group": "P312", "property": "point defect", "of": {"defect": "Pb on Tl's site"}, "method": {"name": "r²SCAN supercell at one k-point, searched from several starting structures in PBEsol, corrected for its size, and set against HSE06's band edges", "program": "VASP 6.6.1, with our DFT code for the band edges and the permittivity, and pydefect 0.10.1 for the correction"}, "notes": ["Charges from +1 to −1 were calculated, in a supercell of 54 atoms whose images lie 9.9 Å apart. There, at one mean-value k-point, away from Γ, VASP relaxed nine defect structures with PBEsol, and then, with r²SCAN, the best at each charge that the defect held. A relaxation stops, often at its first step in the second functional, once it is predicted to gain under 4 meV more in the first or 8 meV in the second, and that gain is counted. One that runs out of steps may have up to 50 meV left. The size correction (after Kumagai and Oba) uses a static permittivity of 8.3 to 15.1 by axis.", "The band edges are HSE06's, by our DFT code, 3.9 eV apart. Aligned by the mean electrostatic potential, HSE06's valence-band top lies 0.43 eV below r²SCAN's, and its conduction-band bottom 0.48 eV above r²SCAN's, whose gap is 2.99 eV with the supercell's settings. These values leave out spin–orbit coupling, which narrows the ground state's gap by 0.03 eV. Unless it is said below, a deep level stays put while those edges move, so its depth changes by that edge's shift.", "Only the nearest neighbours are listed, so longer bonds may be left out.", "The remaining notes are on the crystal's structure and ground state.", "Without spin–orbit coupling, the gap in r²SCAN of a halide of Tl or Pb is typically about 10% too narrow."], "caution": "Some of these results are doubtful; see the notes after them.", "values": {"stable_charges": null, "transition_levels": null, "formation_energy_with_fermi_level_at_valence_band_top_eV": null, "formation_energy_with_fermi_level_in_mid_gap_eV": null}, "structure": {"cell": {"a": 5.726, "c": 5.65}, "sites": [["Tl", "1a", 0, 0, 0], ["Hg", "1d", "1/3", "2/3", 0.5], ["Ga", "1f", "2/3", "1/3", 0.5], ["F", "6l", 0.4016, 0.0525, 0.6914]], "relaxed_in": "r²SCAN", "starting_structure": "a calculated one from the Alexandria database"}, "ground_state": {"method": "r²SCAN", "program": "our DFT code", "energy_above_hull_meV_per_atom": 36, "magnetic_order": "none"}, "notes_on_the_results": {"notes": ["The defect's levels aren't settled, since at a charge of −1 the whole cell rearranged. Started from the same rearrangement, the perfect supercell gains nothing that matters in PBEsol, so the rearrangement is the defect's own, and reaches too far for this cell.", "The study goes on without counting those runs of the defect, so none of the numbers below is settled. That leaves no calculated state at a charge of −1, though one there may be stable. It may lie far lower, so any formation energy below may be far too high, and any charge beyond those that were calculated is a guess. As the Fermi level rises through the gap, the defect's charge goes from +1 to 0. (+1/0) lies 2.26 eV above the valence-band top and 1.63 eV below the conduction-band bottom: its electron traps itself on a single Hg (one with 6 F neighbours). That comes from the closed shell's own orbital, counted from the band edge, which avoids the self-interaction that spreads such a carrier. This level moves with that edge, so HSE06's shift is no part of its depth.", "At a charge of +1, it has 6 F at 2.55 Å, where Tl had 6 F at 2.78 Å. At a charge of 0 the defect has the trapped electron. 57% of its orbital is on one Hg, with 16% in all on two F nearby. The Hg's 6 bonds to F, of 2.26 to 2.45 Å, lengthen by between 0.15 and 0.33 Å. The Hg moves 0.46 Å relative to those neighbours.", "Formation energy, not settled: 0.43 eV with the Fermi level in mid-gap (−1.51 eV at the valence-band top and 0.75 eV at the conduction-band bottom), under the conditions of growth that favour the defect most, with chemical potentials, counted from the elements at 0 K, of −3.60 eV for Pb and −2.06 eV for Tl, in equilibrium with solid HgF₂ from the Materials Project, solid TlGaF₄ (structure by analogy), solid HgF from the Materials Project and solid PbGaF₅ (structure by analogy). Where the energy is below zero, the defect would form until it had moved the Fermi level. These energies put the crystal 36 meV per atom above its competing phases of other formulas, so it is taken as level with them, which narrows the chemical potentials' range or fixes them.", "At a charge of 0 the defect can capture a hole from the valence-band top, which frees 2.26 eV. Its luminescence isn't settled, since its levels aren't, so these numbers are only for information. The atoms then move, by 10.8 amu^½ Å in mass-weighted distance, and give 1.53 eV to phonons, so the emission peaks at 0.73 eV. Of that relaxation, 0.41 eV is the correction for the cell's size, mostly for the ions' polarisation beyond it. The motion and its forces are only those within the cell. By the forces that set off that motion, the phonons' mean energy is 32 meV, and so the Huang–Rhys factor is 48. That makes the band 0.52 eV wide at half its height in the cold, and 0.70 eV at 300 K. The two states' parabolas cross 0.09 eV up, which is the classical barrier to capture without light. Any error in HSE06's gap passes into these energies.", "At a charge of −1 at least one starting structure didn't settle, or rearranged the whole cell, and is left out. Spin–orbit coupling is left out, and could move a level in the 6p shell of Pb by half an eV or more, though hardly one in its 6s shell.", "These further numbers aren't settled. A state at a charge of −1 isn't counted, since the whole cell rearranged. If it is counted, then by r²SCAN's own states, at +1 and −1, without the trapped one, (+1/−1) lies 1.69 eV below the conduction-band bottom."], "on_the_method": {"known_error": "Twenty donors' levels were 0.15 eV from measured ones on average, but the seven deeper than 0.1 eV were 0.4 off and the worst 1.4; formation energies were 0.5 eV off for Schottky and Frenkel pairs, nearly all in halides, and a like calculation of neutral oxygen vacancies was 0.8 eV off."}}, "run_times": {"this_property": ["Our DFT code, r²SCAN single point (9 atoms, 7×7×7 k-mesh): 8 s on 4 vCPUs (AMD EPYC).", "Our DFT code, HSE06 single point with band energies (9 atoms, 4×4×4 k-mesh, bands at 1 k-point): 15 s on 16 vCPUs (AMD EPYC).", "Our DFT code, r²SCAN single point with band energies (9 atoms, 5×5×5 k-mesh, bands at 4 k-points): 5 s on 4 vCPUs (AMD EPYC).", "Our DFT code, r²SCAN DFPT Γ-point phonons, permittivity and Born charges with their ground state (9 atoms, 4×4×4 k-mesh, further k-points of its own for the field's response): 11 s on 16 vCPUs (AMD EPYC).", "pydefect, finite-size charge corrections, 13 runs: 2 to 3 s each on 4 vCPUs (AMD EPYC), summing to 28 s.", "Its runs, timed or not, include those on the perfect crystal, and any on an element, but not those behind its hull of competing phases."]}}